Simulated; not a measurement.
{"formula": "HfZrO4", "space_group": "P2_1/c", "property": "spin–orbit splittings at the band edges", "method": {"name": "r²SCAN with spin–orbit coupling", "program": "dft", "known_error": "In our tests on 11 semiconductors with no atom heavier than tellurium, r²SCAN's split-off energies were typically 5% under the measured ones (in Carrier and Wei, arXiv:cond-mat/0403409), while its gaps are usually too narrow, and its spin splittings have had only one test against measurement (Sakano et al., arXiv:1205.3005)."}, "notes": ["The bands, and so the gap, were made self-consistent with spin–orbit coupling, with no atom moved.", "The crystal has an inversion, which with time reversal keeps every level twofold, so no band's spins are split.", "The remaining notes are on the crystal's structure and ground state.", "The gap in r²SCAN is typically 20 to 30% too narrow, by our tests."], "caution": "The crystal's structure or ground state is in some doubt; see the notes after the results.", "structure": {"cell": {"a": 5.834, "b": 4.853, "c": 5.833, "beta": 112.55}, "sites": [["Hf", "2a", 0, 0, 0], ["Zr", "2d", 0.5, 0, 0.5], ["O", "4e", 0.151, 0.1963, 0.3452], ["O", "4e", 0.3456, 0.6929, 0.6507]], "relaxed_in": "r²SCAN", "starting_structure": "a calculated one from the Materials Project"}, "values": {"r²SCAN_gap_without_the_coupling_eV": 4.28, "r²SCAN_gap_with_the_coupling_eV": 4.26, "valence_top_at": "Γ", "conduction_bottom_at": "Γ", "valence_spin_splitting_meV": 0, "valence_spin_splitting_coefficient_α_eV_Å": 0, "conduction_spin_splitting_meV": 0, "conduction_spin_splitting_coefficient_α_eV_Å": 0}, "ground_state": {"method": "r²SCAN", "program": "dft", "energy_above_hull_meV_per_atom": 52, "magnetic_order": "none"}, "notes_on_the_results": {"notes": ["Without the coupling, neither edge is a threefold level that lies clear of the other bands, so no split-off energy is given.", "The remaining notes are on the crystal's structure and ground state.", "Another structure of this formula, one from the Materials Project in space group I4_1md, lies 14 meV per atom below the crystal."]}, "run_times": {"this_property": ["r²SCAN+SOC single point with band energies (12 atoms, 64 k-points, with a search for the band edges over many further k-points): 8 s on 16 vCPUs (AMD EPYC)."]}}